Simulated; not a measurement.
{"formula": "Y8CoAu2", "space_group": "C2/m", "property": "a calculation that gave no result", "of": {"calculation": "a calculation of field gradients", "settings": {"element": "Au", "spin_orbit": false}}, "method": {"name": "a calculation of field gradients, for the crystal as relaxed in r²SCAN", "program": "dft"}, "notes": ["The remaining notes are on the crystal's structure and ground state.", "r²SCAN puts the magnetic metals Cr, Fe and Co too low in energy beside many of their compounds, so one that has been made can seem unstable, most of all where that element is among its competing phases.", "r²SCAN can give a metal moments that are too large, or that the real one lacks, and can choose the wrong order."], "caution": "The crystal's structure or ground state is in some doubt; see the notes after the results.", "structure": {"cell": {"a": 17.503, "b": 5.155, "c": 6.79, "beta": 106.5}, "sites": [["Y", "4i", 0.09, 0, 0.4396], ["Y", "4i", 0.1617, 0, 0.9671], ["Y", "4i", 0.2997, 0, 0.6886], ["Y", "4i", 0.47, 0, 0.2101], ["Co", "2a", 0, 0, 0], ["Au", "4i", 0.3129, 0, 0.2798]], "relaxed_in": "r²SCAN", "starting_structure": "a guess, made by putting other elements into a known structure and scaling its cell"}, "ground_state": {"method": "r²SCAN", "program": "dft", "energy_above_hull_meV_per_atom": 41, "magnetic_order": "antiferromagnetic", "kind_of_order_is_decided_in_this_method": false}, "notes_on_the_results": {"notes": ["The electrons settled in another state when they were calculated again.", "The remaining notes are on the crystal's structure and ground state.", "The magnetic order is undecided, since the lowest states are too close to rank with confidence."]}, "run_times": {"this_calculation": ["r²SCAN single point with electric field gradients, 4 runs (22 atoms, spin-polarised, 800 eV cutoff): from 9.4 min (168 k-points) to 40 min (336 k-points) on 16 vCPUs (AMD EPYC), summing to 71 min."]}}